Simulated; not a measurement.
{"molecule": "SnEtCl3", "what": "The cross section and rate for the ionisation of trichloro(ethyl)tin by electrons, with its polarisability, in the gas", "formula": "C2H5Cl3Sn", "ligands": {"Et": "ethyl"}, "about": "Each species is calculated as one molecule in vacuum, in its lowest form found. Molecules are chosen to fill series, and some have never been made.", "series": ["The ions of MEtCl3, in the gas", "The ions of SnCl3X, in the gas", "The ions of SnEtX3, in the gas", "The ions of SnEt₄₋ₙClₙ, in the gas", "The ions of SnEtClₙ, in the gas"], "method": {"structure": "The lowest form found of the neutral, a singlet, from starts that the learned potential OrbMol-v2 proposed. It was relaxed in ωB97X-D3(BJ), in PySCF.", "cross_section": "The binary-encounter-Bethe (BEB) model of Kim and Rudd (Phys. Rev. A 50, 3954), a formula with no fitted constant, on the binding and kinetic energies of Hartree–Fock orbitals from PySCF 2.15.1. Those are in def2-TZVP. The level with the largest share (94%) of the orbital that ωB97X-D3(BJ)'s ion lacks is moved to ωB97M-V's vertical ionisation energy, as is any that lies above that, and the others keep Hartree–Fock's energies, which are often too deep. The rates depend strongly on those levels, so they're rougher than the peak. It's the total over all the ions that a collision gives, but leaves out excitation followed by autoionisation. Orbitals of like energies are listed together. Atoms beyond Ne have that basis uncontracted, and SBKJC core potentials, after Huo and Kim (Chem. Phys. Lett. 319, 576). Ionisation from those cores is left out.", "on_G₀W₀'s_levels": "The same sum, on ωB97X-D3(BJ)'s orbitals in that basis, with their binding energies from PySCF's G₀W₀ (density-fitted, by analytic continuation), and with no level moved. Each estimates a band of the photoelectron spectrum, without spin–orbit coupling, though beyond about 20 eV a real band often breaks up into satellites. Levels that DFT puts deeper than 40 eV only keep DFT's energies, and are marked so. A level's make-up is Löwdin's, in the free atoms' orbitals.", "dipole_and_polarisability": "ωB97M-V without its VV10 term, in PySCF, with all electrons in x2c-TZVPPall and diffuse functions. The polarisability is the electronic part alone, from the dipole in small static fields."}, "checks_against_measurements": ["On 13 measured peak cross sections of main-group molecules (etchants, CO2 and halides of Si, Ga, Ge and Sn), BEB on Hartree–Fock's levels is off by a mean of 1.54 Å² (20.6%), and it misses the limits that were set beforehand (20% in values, 50% in their differences, and 85% of those with the right sign). Its mean signed error is -9.8%, and its largest is 3.71 Å². Its differences between related molecules are 38% off, and 10 of the 11 that are clearly not zero have the right sign. On those 13, BEB on G₀W₀'s levels is off by 22.7%, and misses the limits too. On 7 more (alcohols, oxides of nitrogen and C2H2), which are too few to judge, the two are off by 12.5% and 20.6%, or 16.1% and 19.5% with a rough value for SiMe4.", "The rates, and the cross sections away from the peak, aren't checked.", "On 240 measured photoelectron bands up to 20 eV, of 50 small closed-shell molecules with no metal (matched in order), G₀W₀ is off by a mean of 0.24 eV (1.6%) and at most 1.0 eV, which passes the limit of 3% that was set beforehand. On 58 measured first bands of closed shells, many with heavy atoms, G₀W₀ is off by a mean of 0.15 eV (1.3%) and at most 0.5 eV, which passes the limit of 3% that was set beforehand. Radicals' aren't checked.", "On 16 measured polarisabilities (of hydrides, halides, three metallocenes and OsO4), ωB97M-V is off by a mean of 0.31 Å³ (3.6%), which passes the limit of 6% that was set beforehand, as do its trends. It had no case like this one, so this counts as unchecked."], "vertical_ionisation_energy_eV": {"ωB97M-V": 10.75, "PBE0-D3(BJ)": 10.43, "r²SCAN-D4": 10.18, "B2GP-PLYP-D3(BJ)": 10.7, "CCSD(T)": 10.84}, "Hartree–Fock_orbitals_[binding_eV,kinetic_eV,electrons]": [[11.6, 26.5, 2, "moved to the ionisation energy"], [12.6, 23.8, 6], [13.0, 22.5, 4], [13.7, 21.7, 2], [14.3, 23.1, 4], [14.6, 24.9, 2], [15.2, 30.2, 2], [16.4, 24.2, 2], [17.6, 24.1, 2], [18.2, 17.4, 2], [23.8, 32.9, 2], [28.7, 33.6, 2], [29.3, 14.6, 4], [30.1, 13.5, 2], [306.4, 435.9, 4]], "BEB_cross_section_Å²": {"12 eV": 0.155, "15 eV": 1.71, "20 eV": 5.95, "30 eV": 11.8, "50 eV": 16.6, "70 eV": 17.4, "100 eV": 16.7, "200 eV": 13.0, "500 eV": 7.44, "1000 eV": 4.47}, "its_peak": {"eV": 71, "Å²": 17.4}, "BEB_rate_coefficient_for_Maxwellian_electrons_m³_per_s": {"kT = 2 eV": {"value": 2.4e-16, "with_the_methods'_highest_and_lowest_ionisation_energies": [2.3e-16, 2.7e-16]}, "kT = 3 eV": {"value": 2.5e-15, "with_the_methods'_highest_and_lowest_ionisation_energies": [2.5e-15, 2.7e-15]}, "kT = 5 eV": {"value": 2e-14, "with_the_methods'_highest_and_lowest_ionisation_energies": [2e-14, 2.1e-14]}, "kT = 10 eV": {"value": 1.1e-13, "with_the_methods'_highest_and_lowest_ionisation_energies": [1.1e-13, 1.2e-13]}}, "on_G₀W₀'s_levels": {"G₀W₀_levels_[binding_eV,kinetic_eV,electrons,make-up]": [[11.1, 27.2, 2, "45% Cl 3p, 39% C 2p"], [11.8, 24.0, 6, "99% Cl 3p"], [12.2, 22.6, 4, "99% Cl 3p"], [12.9, 22.2, 2, "62% Cl 3p"], [13.5, 23.1, 2, "73% Cl 3p"], [13.5, 26.9, 2, "36% C 2p, 33% H 1s"], [13.8, 22.7, 2, "56% Cl 3p"], [14.2, 29.9, 2, "64% C 2p"], [15.4, 24.6, 2, "53% C 2p, 21% H 1s"], [16.4, 24.4, 2, "64% C 2p, 29% H 1s"], [17.0, 17.5, 2, "36% Cl 3p, 26% Sn 5s"], [21.3, 33.5, 2, "38% C 2s, 35% H 1s"], [24.7, 14.8, 4, "88% Cl 3s"], [25.0, 34.3, 2, "57% C 2s, 26% H 1s"], [25.6, 13.4, 2, "77% Cl 3s"], [280.4, 435.5, 4, "99% C 1s", "DFT's"]], "BEB_cross_section_Å²": {"12 eV": 0.149, "15 eV": 2.5, "20 eV": 7.31, "30 eV": 13.8, "50 eV": 18.7, "70 eV": 19.5, "100 eV": 18.6, "200 eV": 14.2, "500 eV": 8.09, "1000 eV": 4.84}, "its_peak": {"eV": 68, "Å²": 19.5}, "BEB_rate_coefficient_for_Maxwellian_electrons_m³_per_s": {"kT = 2 eV": 3.2e-16, "kT = 3 eV": 3.3e-15, "kT = 5 eV": 2.5e-14, "kT = 10 eV": 1.4e-13}, "agreement": "Its first level, at 11.08 eV, is 3% above ωB97M-V's vertical ionisation energy without its spin–orbit shift. Its peak is 12% above that on Hartree–Fock's levels, and its rate at kT = 3 eV is 30% above theirs."}, "in_ωB97M-V": {"dipole_moment_D": 3.61, "mean_polarisability_Å³": 15.6}, "atoms_in_ωB97X-D3(BJ)_Å": "Sn 0.000 0.000 0.000; C 1.586 -2.452 -0.737; C 0.963 -1.234 -1.418; H 2.331 -2.156 0.005; H 0.829 -3.055 -0.231; H 2.083 -3.089 -1.474; H 0.207 -1.513 -2.154; H 1.709 -0.614 -1.919; Cl -1.669 -1.145 1.093; Cl -0.963 1.888 -0.888; Cl 1.473 0.705 1.621", "run_times": ["ωB97X-D3(BJ) relaxations of a neutral species, with its vibrations, and its single points in four functionals and with spin–orbit coupling, and its ions at that structure, its Hartree–Fock orbitals and its dipole in small fields, in PySCF (11 atoms): 720 s on 8 vCPUs (AMD EPYC).", "ωB97X-D3(BJ) single points of a neutral and its cation, with the neutral's Hartree–Fock orbitals and G0W0 levels, in PySCF (11 atoms): 109 s on 8 vCPUs (Intel Xeon)."]}